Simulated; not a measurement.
{"formula": "CuMnPu2O8", "space_group": "Cmmm", "property": "magnetic ordering temperature, exchange couplings and magnons", "method": {"name": "r²SCAN+U (U = 1.7 eV on Mn and 1 eV on Pu) fit to collinear orders' energies, with a classical Monte Carlo", "program": "The DFT code and UppASD 6.0.2", "known_error": "On oxides and fluorides with a U it was mostly too low, and came within a quarter of the measured ordering temperature for 7 of 9 in our first test but only 1 of 11 in a second, where it gave 0.1 to 2 times the measured one, and it was far too high for a ferromagnetic iodide."}, "notes": ["The couplings are from the energies of collinear orders, with the relaxed crystal held. 13 runs were made, in cells of up to 24 atoms, of which 3 are left out, for moments that changed their sizes or directions. The k-meshes have 72 to 144 points. The order's distortion, which is averaged out of the structure, is left out of these runs too. It lowers the calculated order, so the model can understate that order's stability and its ordering temperature.", "The Curie–Weiss temperature is much rougher than an ordering temperature, and can have the wrong sign where couplings compete.", "With a U the couplings and magnons may still be too strong. Classical spins order too low, which can hide that in the temperature.", "The remaining notes are on the crystal's structure and ground state.", "r²SCAN binds monovalent Cu in oxides too weakly against divalent Cu and the metal, by about 0.1 eV for each Cu atom in our test against measurement. So it makes Cu₂O unstable against CuO and Cu, though the real one is stable.", "An order of f orbitals can distort a crystal far more here than it really does.", "The ground state's two gaps alone don't show whether spin–orbit coupling has inverted the bands.", "r²SCAN+U can choose the wrong magnetic order, or give one to a crystal that really has none."], "caution": "The crystal's structure or ground state is in some doubt; see the notes after the results.", "structure": {"cell": {"a": 6.391, "b": 6.572, "c": 6.881}, "sites": [["Cu", "2a", 0, 0, 0], ["Mn", "2d", 0, 0, 0.5], ["Pu", "4l", 0, 0.5, 0.2513], ["O", "4g", 0.2951, 0, 0], ["O", "4h", 0.2915, 0, 0.5], ["O", "8n", 0, 0.1856, 0.2719]], "relaxed_in": "r²SCAN+U (U = 1.7 eV on Mn and 1 eV on Pu)", "starting_structure": "a calculated one from the Alexandria database"}, "values": {"curie_temperature_K": null}, "ground_state": {"method": "r²SCAN+U", "program": "dft", "energy_above_hull_meV_per_atom": 177, "magnetic_order": "ferrimagnetic"}, "notes_on_the_results": {"notes": ["Because of the f moments of Pu, none of the figures below is given as a value.", "They are fitted to E = −Σ J e·e over pairs of unit vectors, so a positive J favours parallel spins. There are 7 couplings, out to 3.7 Å, which take in those of longer bonds. They have as many terms as there are energies, so nothing tests the fit. The spins are Cu 0.7, Mn 2.8 and Pu 2.8 μB, within atomic spheres. Spin–orbit coupling is left out, and the functional describes the f moments of Pu badly, so what follows may be far from the truth.", "The chief couplings in meV, each with the first atom's number of such neighbours and how their spins lie: Pu–Pu +7.8 (1 at 3.42 Å, parallel), +10.8 (1 at 3.46 Å, parallel); Cu–Mn −20.4 (2 at 3.44 Å, opposed); Mn–Pu +7.6 (4 at 3.62 Å, parallel), +11.4 (4 at 3.70 Å, parallel); Cu–Pu −3.3 (4 at 3.63 Å, opposed), −4.9 (4 at 3.71 Å, opposed).", "All of one atom's couplings add up to: Cu +73.6, Mn +116, Pu +73.0 meV. In such a sum each counts as positive where it favours this order. In the model, parallel spins lie 37 meV per spin above this order, with the structure held.", "In the model this order is stable against every small turn, so no spiral, canting or other order lies lower.", "In a classical Monte Carlo (UppASD) it orders at 246 K, against 335 K in mean field. The Curie–Weiss temperature is +190 K for these classical spins. In a ferrimagnet the Curie–Weiss temperature describes only the susceptibility far above the transition, and says little about the transition itself.", "Magnons, by UppASD's linear spin-wave theory without anisotropy: their band is 201 meV wide, and the stiffness D of ħω = Dq² is 170 meV Å², the geometric mean of three principal values that run from 110 to 250. That is an exchange stiffness A of 3.8 pJ/m. No run with parallel spins was kept, so the spins' sizes are those within spheres, which hold only part of an insulator's spin, and as little as half of a 4d or 5d ion's. So the bandwidth, and any speed, are too high by up to twofold, and where spins differ the Curie–Weiss temperature is off too.", "Since they are too high, the magnons' bandwidth and any speed aren't given as values.", "With the same couplings, quantum spins that all had one S would have mean-field and Curie–Weiss temperatures (S + 1)/S times as large as these classical ones. But the model's moments differ in size, and if the real spins do too, no such factor holds.", "The remaining notes are on the crystal's structure and ground state.", "The ground state's moments on plutonium are the spins alone, without the orbital moments that spin–orbit coupling brings. The real moments on plutonium, and their order, may be quite different, or they may vanish.", "The gap depends on the magnetic order: on the k-points of the final runs in r²SCAN+U, an order with opposed spins at +19.0 meV per Cu or Mn or Pu atom has a gap about 0.4 eV wider than the given order's.", "An order of the f orbitals strains the crystal by up to 1.1% and shifts atoms by up to 0.09 Å, which is averaged out in the structure that is given.", "The crystal has moments on Cu, which has no U, and in our tests on such compounds so narrow a gap in r²SCAN+U was typically a seventh of HSE06's."]}, "run_times": {"this_property": ["r²SCAN+U single point, 5 runs (12 atoms, 144 k-points, spin-polarised): 96 s to 5.4 min each on 4 vCPUs (Intel Xeon), summing to 14 min.", "r²SCAN+U single point, 8 runs (24 atoms, spin-polarised): from 43 s (72 k-points) to 3.0 min (80 k-points) on 16 vCPUs (Intel Xeon), summing to 12 min.", "UppASD, classical Heisenberg Monte Carlo temperature scan with the model's ground state and spin waves (4 spins and 20 couplings per cell, supercells of some thousands of spins): 28 s on 16 vCPUs (AMD EPYC).", "Together these used 4.1 vCPU-hours."]}}